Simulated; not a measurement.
{"formula": "Ti4GaC2P", "space_group": "P-6m2", "property": "Bader charges", "method": {"name": "r²SCAN, with Bader's analysis of the density", "program": "our DFT code", "known_error": "In our tests on over 100 crystals, our DFT code's and VASP's mean charges of an element differed by 0.01 e in the median, and by about 0.3 e at most, in perchlorates, where our DFT code's match a calculation with all the electrons."}, "notes": ["Sites are numbered by element in the order of the structure's list, and are given only where an element's atoms differ by 0.05 e or more.", "A Bader charge is not an oxidation state: in a salt it's usually smaller, and in an alloy it also counts how the atoms share the space.", "Our own script averages the atoms' charges, and gives any maximum of the density on a bond between two like atoms of a non-metal or metalloid to those atoms.", "Electrons between the atoms, as in an electride, count as an atom's unless the density has a maximum there."], "values": {"mean_charges_e": {"Ti": 1.58, "Ga": -0.96, "C": -2.02, "P": -1.31}, "charges_of_unlike_sites_e": {"Ti1": 1.63, "Ti2": 1.53}, "mean_basin_volumes_Å3": {"Ti": 9.2, "Ga": 22.6, "C": 13.4, "P": 18.9}}, "structure": {"cell": {"a": 3.128, "c": 12.392}, "sites": [["Ti", "2g", 0, 0, 0.3607], ["Ti", "2h", "1/3", "2/3", 0.1748], ["Ga", "1a", 0, 0, 0], ["C", "2i", "2/3", "1/3", 0.2648], ["P", "1d", "1/3", "2/3", 0.5]], "relaxed_in": "r²SCAN", "starting_structure": "a calculated one from the Open Quantum Materials Database"}, "ground_state": {"method": "r²SCAN", "program": "our DFT code", "energy_above_hull_meV_per_atom": 47, "magnetic_order": "none"}, "run_times": {"this_property": ["Our DFT code, r²SCAN single point with Bader charges (8 atoms, 1,024 k-points): 24 s on 4 vCPUs (AMD EPYC)."]}}